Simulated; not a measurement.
{"formula": "Ag6Se2ClF", "space_group": "R3", "property": "orbital make-up of the electronic states", "method": {"name": "r²SCAN, with Löwdin's projections of the states", "program": "our DFT code", "known_error": "In our tests on 61 crystals, our DFT code and VASP agreed within 0.05 eV on a centre and 1 point on a share nine times in ten, but another choice of orbitals often changes a share by 10 to 60% of itself, and typically moves a centre by 0.1 eV, or by 0.3 for an early metal's d and 0.7 for a metal's p."}, "notes": ["Our DFT code projects the states on free atoms' orbitals, made orthogonal by Löwdin's method, and our own script averages over energy, so counts and shares are approximate.", "A shell's centre is the mean energy of the middle 80% of its filled states, over all its element's atoms, and its marks are the means around their 10% and 90% points. Its count includes its share of the bonds, so a formally empty shell has one too.", "What a shell has below the lowest energy that is counted, as in the 2s bands of N, O and F, is left out, so its count can be short.", "Energies are from the valence-band top, and states are counted down to −12 eV. A shell may have gaps between its marks, so its centre is a mean and needn't be a level. Weight in a distant band can pull a mark far out, and the centre too.", "The shares of the highest filled and the lowest empty state are means over any states that are degenerate with them. Those within 0.3 eV can differ, since a flatter band nearby can outweigh that state.", "These states are calculated without spin–orbit coupling, which would split Se 4p.", "The remaining notes are on the crystal's structure and ground state.", "r²SCAN puts Cu's and Ag's filled d levels too high, so such a compound's gap is typically 0.6 to 1.1 eV too narrow, and can close."], "caution": "Some of these results are doubtful; see the notes after them.", "values": {"filled_shells": {"Ag 4d": {"electrons_per_atom": 9.8, "centre_eV": -3.25, "lower_mark_eV": -4.6, "upper_mark_eV": -1.8}, "Se 4p": {"electrons_per_atom": 4.8, "centre_eV": -2.55, "lower_mark_eV": -5.1, "upper_mark_eV": -0.3}, "Cl 3p": {"electrons_per_atom": 5.6, "centre_eV": -2.88, "lower_mark_eV": -4.6, "upper_mark_eV": -0.8}, "F 2p": {"electrons_per_atom": 5.7, "centre_eV": -4.07, "lower_mark_eV": -5.4, "upper_mark_eV": -1.7}}, "shares_within_0.3_eV_of_the_valence_band_top_percent": {"Se 4p": 46, "Ag 4d": 32, "Cl 3p": 9, "F 2p": 4, "the rest": 9}, "shares_within_0.3_eV_of_the_conduction_band_bottom_percent": {"Se 4p": 23, "Ag 4d": 22, "F 2p": 5, "Cl 3p": 4, "the rest": 46}, "shares_of_the_highest_filled_state_percent": {"Se 4p": 46, "Ag 4d": 32, "Cl 3p": 11, "F 2p": 3, "the rest": 8}, "shares_of_the_lowest_empty_state_percent": {"Ag 4d": 25, "Se 4p": 20, "F 2p": 6, "Cl 3p": 3, "the rest": 47}}, "structure": {"cell": {"a": 6.352, "c": 17.221}, "sites": [["Ag", "9b", 0, 0.56, 0], ["Ag", "9b", 0.0744, 0.2964, 0.5359], ["Se", "3a", 0, 0, 0.2247], ["Se", "3a", 0, 0, 0.7717], ["Cl", "3a", 0, 0, -0.0027], ["F", "3a", 0, 0, 0.4299]], "relaxed_in": "r²SCAN", "starting_structure": "a calculated one from the Alexandria database"}, "ground_state": {"method": "r²SCAN", "program": "our DFT code", "energy_above_hull_meV_per_atom": 29, "magnetic_order": "none"}, "notes_on_the_results": {"notes": ["The rest of the states lies in shells that aren't named, such as most elements' outer s, or in no orbital, as between the atoms. At the conduction-band bottom it is so large that the named shells are a poor description. Most metals' empty p shells aren't projected on, so their neighbours' counts and shares take in part of that weight.", "The remaining notes are on the crystal's structure and ground state.", "The crystal's relaxation moved far from the starting structure."]}, "run_times": {"this_property": ["Our DFT code, r²SCAN single point with density of states (10 atoms, 6×6×6 k-mesh, 11×11×11 k-mesh for the density of states): 64 s on 16 vCPUs (Intel Xeon)."]}}